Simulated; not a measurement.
{"series": "Capture at the levels of Ga_Hf–Si_Hf in Hf₀.₅Zr₀.₅O₂ in hafnia's polar orthorhombic form, with Hf and Zr in alternate (001) planes", "what_changes": "the charge", "about": "These values are gathered from the members' own records, and the series may have further members that aren't given here. A pair of members is compared in the methods that have both. The methods disagree on it if two put it in opposite orders, each by more than any stated margin, and it's otherwise too close to tell if one is within that margin. Signs are counted likewise. A percentage is null where the mean size is within the margin. Agreement between methods doesn't show that they're right.", "quantities": [{"quantity": "the level above the valence band, in eV", "methods_and_checks": ["DFT, in supercells of 120 to 224 sites, with the screened hybrid HSE06, r²SCAN with 1/ε∞ of exact exchange (DD-r²SCAN), the middle-range hybrid HISS and plain r²SCAN. Each has its own band edges and its own curves, along the line between the two charges' minima. A small v is a vacancy. HSE06's levels passed their lab check, missing 55 measured ones, mostly in Si, Ge and GaN, by 0.13 eV on average (10% of the gap), while HISS's and r²SCAN's failed it. HSE06's differences within a host missed by 0.14 eV, nearly their own mean size, its only three in oxides were about 0.4 eV too shallow, and no gate oxide or silicon nitride was checked."], "members": [{"member": "(+2/+1)", "note": "Its own record has further notes. It's outside the gap in r²SCAN. The search for starts, in HSE06 or r²SCAN, met a state well under its own lowest Ga_Hf–Si_Hf(+2), at this charge or another, in which the host had rearranged further or another defect had formed. That state wasn't taken as a start. The search for starts, in HSE06 or r²SCAN, met a state well under its own lowest Ga_Hf–Si_Hf(+1), at this charge or another, in which the host had rearranged further or another defect had formed. That state wasn't taken as a start.", "HSE06": 0.59, "DD-r²SCAN": 0.99, "HISS": 1.09, "r²SCAN": 0.0}, {"member": "(+1/0)", "note": "Its own record has further notes. It's outside the gap in r²SCAN. The search for starts, in HSE06 or r²SCAN, met a state well under its own lowest Ga_Hf–Si_Hf(+1), at this charge or another, in which the host had rearranged further or another defect had formed. That state wasn't taken as a start. The search for starts, in HSE06 or r²SCAN, met a state well under its own lowest Ga_Hf–Si_Hf(0), at this charge or another, in which the host had rearranged further or another defect had formed. That state wasn't taken as a start.", "HSE06": 0.61, "DD-r²SCAN": 1.06, "HISS": 1.18, "r²SCAN": -0.05}, {"member": "(-1/-2)", "note": "-2 is never the stable charge. Its own record has further notes.", "HSE06": 5.32, "DD-r²SCAN": 5.68, "HISS": 6.02, "r²SCAN": 4.45}, {"member": "(-2/-3)", "note": "-2 is never the stable charge. Its own record has further notes.", "HSE06": 4.97, "DD-r²SCAN": 5.48, "HISS": 5.74, "r²SCAN": 4.28}], "agreement": {"margin": 0.03, "all methods": {"on_each_pair's_order": {"agree": 5}}, "DD-r²SCAN against HSE06": {"on_each_member's_sign": {"agree": 4, "disagree": 0}, "on_each_pair's_order": {"agree": 5, "disagree": 0}, "mean_difference": 0.43, "mean_absolute_difference_as_percent_of_the_mean_size": 15.0, "mean_absolute_difference_in_changes_between_members_as_percent_of_their_mean_size": 2.7}, "HISS against HSE06": {"on_each_member's_sign": {"agree": 4, "disagree": 0}, "on_each_pair's_order": {"agree": 5, "disagree": 0}, "mean_difference": 0.635, "mean_absolute_difference_as_percent_of_the_mean_size": 22.1, "mean_absolute_difference_in_changes_between_members_as_percent_of_their_mean_size": 5.1}, "r²SCAN against HSE06": {"on_each_pair's_order": {"agree": 5, "disagree": 0}, "mean_difference": -0.702, "mean_absolute_difference_as_percent_of_the_mean_size": 24.5, "mean_absolute_difference_in_changes_between_members_as_percent_of_their_mean_size": 4.7}}}, {"quantity": "the mean of the two charges' relaxation energies, in eV", "methods_and_checks": ["DFT, in supercells of 120 to 224 sites, with the screened hybrid HSE06, r²SCAN with 1/ε∞ of exact exchange (DD-r²SCAN), the middle-range hybrid HISS and plain r²SCAN. Each has its own band edges and its own curves, along the line between the two charges' minima. A small v is a vacancy. These missed their lab check: 20 in HSE06, mostly in GaN, were too large by 0.17 eV on average (53% of their mean), as an offset and not a factor, though changes within a host were good to 28%."], "members": [{"member": "(+2/+1)", "note": "Its own record has further notes. HSE06's, DD-r²SCAN's, HISS's and r²SCAN's rest on an extended curve.", "HSE06": 1.25, "DD-r²SCAN": 1.37, "HISS": 1.53}, {"member": "(+1/0)", "note": "Its own record has further notes. HSE06's and r²SCAN's rest on an extended curve.", "HSE06": 1.31, "DD-r²SCAN": 1.36, "HISS": 1.5}, {"member": "(-1/-2)", "note": "-2 is never the stable charge. Its own record has further notes. HSE06's, DD-r²SCAN's, HISS's and r²SCAN's rest on an extended curve.", "DD-r²SCAN": 2.57}, {"member": "(-2/-3)", "note": "-2 is never the stable charge. Its own record has further notes.", "HSE06": 1.59, "DD-r²SCAN": 1.7, "HISS": 1.82, "r²SCAN": 1.4}]}, {"quantity": "the classical barrier to capturing an electron, in eV, where the level is in the gap and the curves give one under 2.5", "methods_and_checks": ["DFT, in supercells of 120 to 224 sites, with the screened hybrid HSE06, r²SCAN with 1/ε∞ of exact exchange (DD-r²SCAN), the middle-range hybrid HISS and plain r²SCAN. Each has its own band edges and its own curves, along the line between the two charges' minima. A small v is a vacancy. These missed their lab check: half of 16 in HSE06 were 0.12 to 2.3 eV where the measured activation energy is under 0.09, so a high one doesn't show that the real capture is slow."], "members": [{"member": "(+2/+1)", "note": "Its own record has further notes. HSE06's is over 2.5."}, {"member": "(+1/0)", "note": "Its own record has further notes. HSE06's is over 2.5."}, {"member": "(-1/-2)", "note": "-2 is never the stable charge. Its own record has further notes. HSE06's, DD-r²SCAN's, HISS's and r²SCAN's rest on an extended curve."}, {"member": "(-2/-3)", "note": "-2 is never the stable charge. Its own record has further notes.", "DD-r²SCAN": 0.08}]}, {"quantity": "the classical barrier to capturing a hole, in eV, where the level is in the gap and the curves give one under 2.5", "methods_and_checks": ["DFT, in supercells of 120 to 224 sites, with the screened hybrid HSE06, r²SCAN with 1/ε∞ of exact exchange (DD-r²SCAN), the middle-range hybrid HISS and plain r²SCAN. Each has its own band edges and its own curves, along the line between the two charges' minima. A small v is a vacancy. These missed their lab check: half of 16 in HSE06 were 0.12 to 2.3 eV where the measured activation energy is under 0.09, so a high one doesn't show that the real capture is slow."], "members": [{"member": "(+2/+1)", "note": "Its own record has further notes. HSE06's, DD-r²SCAN's and HISS's rest on an extended curve.", "HSE06": 0.08, "DD-r²SCAN": 0.02, "HISS": 0.03}, {"member": "(+1/0)", "note": "Its own record has further notes. HSE06's rests on an extended curve.", "HSE06": 0.08, "DD-r²SCAN": 0.01, "HISS": 0.01}, {"member": "(-1/-2)", "note": "-2 is never the stable charge. Its own record has further notes. HSE06's is not found, as the level stops moving."}, {"member": "(-2/-3)", "note": "-2 is never the stable charge. Its own record has further notes."}]}]}